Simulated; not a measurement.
{"layers_of": "N(CH3)2", "formula": "C2H6N", "series": "Only the coverage changes.", "face": "RuAl(100)", "about": "Part of a network of reactions for the thermal atomic layer deposition of RuAl on itself. The slab was cut from the crystal at rev-vdW-DF2's lattice (a = 2.993 Å), and is 8.8 Å thick, with its lowest 57% of atoms held and Al outermost. In rev-vdW-DF2 it had the lowest surface energy of 8 endings of 5 low-index faces that aren't polar, each in its smallest cell, at chemical potentials midway between those of the film's equilibria with its two neighbouring solids. In rev-vdW-DF2's tests of this slab with Cl, CO and an adatom, a finer k-mesh than the energies' moved an energy of adsorption by up to 0.02 eV (0.9%), a wider cell (where the site was the same) by 0.02 eV (0.9%), and more held layers by 0.02 eV (1.2%), where the percentages are of those energies' mean size.", "method": "Plane-wave PAW DFT in our DFT code. rev-vdW-DF2 made the structures and vibrations, from starts that learned potentials proposed, and r²SCAN+rVV10, optB88-vdW and RPBE are single points on those structures. optB88-vdW is close kin to rev-vdW-DF2, so their agreement shows little. RPBE has no dispersion, so it binds large fragments too weakly, to the slab and to each other. A star marks what is adsorbed. Energies are electronic, with no zero-point energy unless they say so. PET-MAD ran with D3 dispersion. The slab is Al48Ru36, with its lowest 48 atoms held, in a cell of 1.07 nm² by 25 Å, with a dipole correction. Its k-mesh is 2×2 shifted for structures and 3×3 for energies, which are extrapolated from a Gaussian smearing of 0.2 eV. Each energy had a search for lower electronic states. rev-vdW-DF2's also tested for a magnet, and the other methods have spin only where it found one. Each layer is the lowest that was found with every copy whole and touching the slab, and with no atom of the slab over about 1.8 Å from its site. It has to repeat with the cell, so an order that doesn't fit is missed. Copies may not come within bonding distance, of about 1.25 single bonds, except by metal, Si or B atoms, or as bare P. Nothing here tests a layer against breaking up, or against a compound of the film.", "known_errors": ["Against 9 binding energies of H, O and small molecules on Ru, Rh and Ir, derived from measurements, the mean absolute error was 0.33 eV (29% of the mean size) in rev-vdW-DF2, 0.49 (43%) in r²SCAN+rVV10, 0.33 (29%) in optB88-vdW and 0.29 (25%) in RPBE. In rev-vdW-DF2, all of them were too strong. RPBE's error is mostly that of NH₃ and two alkanes, which it binds too weakly or not at all. In rev-vdW-DF2, 7 differences between them of over 0.2 eV (0.61 on average) were 25% off, and 100% had the right sign. So rev-vdW-DF2 missed our pass mark (0.2 eV and 25%, with differences under 50% off and 85% right in sign). Trends between faces are barely tested. No measured case had a halogen, a precursor or a large ligand, or was on Mo or a compound.", "Against the 7 densest layers seen in vacuum on Ru and Rh, the mean absolute error was 0.10 of a layer (17% of the mean size) in rev-vdW-DF2, 0.14 (23%) in r²SCAN+rVV10, 0.10 (17%) in optB88-vdW and 0.08 (14%) in RPBE. Ours end where one more molecule binds by under 30 kT, partly at assumed temperatures, and Cl's and Br's were 56% and 31% too dense in rev-vdW-DF2, though slow sticking may limit the measured ones. Against 2 measured falls of binding with coverage on Ru, the mean absolute error was 0.18 eV (41% of the mean size) in rev-vdW-DF2, 0.15 (34%) in r²SCAN+rVV10, 0.18 (40%) in optB88-vdW and 0.07 (16%) in RPBE. So rev-vdW-DF2 met our pass mark (20% in the layers, and 0.2 eV and 50% in the falls). No measured case was of a large ligand, or on Mo or a compound.", "For 42 random fragments and faces, a search twice as long from another seed differed by 0.010 eV a copy on average over 216 counts (4% of their mean change with coverage), and 0.24 at worst, where no atom of the slab had moved by over 0.8 Å. Where one had, it was 0.037 eV a copy on average over 69 counts (11% of their mean change with coverage), and 0.23 at worst.", "In 54 random cases with no spin in the narrower cells, VASP's r²SCAN+rVV10 gave the changes in a copy's mean energy with coverage within 0.011 eV of this program's on average (2.4% of their mean size), and 0.05 eV at worst."], "search": "At each count the learned potential PET-MAD began 80 to 96 relaxations, of ordered and random arrangements and of changes to the lowest. Another learned potential also ranked the lowest, with short anneals. DFT relaxed up to 5 of each count, and a lower one may exist.", "reaction": "2 CH4(g) + NH3(g) → N(CH3)2* + 2.5 H2(g)", "how_to_read": "A further copy's energy is the mean for those added since the row before. Structures have z from the clean slab's highest atom, and leave out H. Distances between copies leave out H.", "clean_face_in_rev-vdW-DF2": {"sides_Å": [[10.79, 0.0], [-4.15, 9.96]], "repeats_of_its_smallest_cell": 12, "work_function_eV": 3.36, "highest_atoms_Å": "Ru 2.91 7.06 -1.26; Ru 5.40 5.40 -1.26; Ru 7.89 3.74 -1.26; Ru -1.25 6.23 -1.26; Ru 1.25 4.57 -1.26; Ru 3.74 2.91 -1.26; Ru 6.23 1.25 -1.26; Ru 4.57 9.55 -1.26; Ru -0.42 2.08 -1.26; Ru 2.08 0.42 -1.26; Ru 0.42 8.72 -1.26; Ru 7.06 7.89 -1.26; Al 2.49 9.13 0.00; Al 4.98 7.47 0.00; Al 7.47 5.81 0.00; Al -1.66 8.30 0.00; Al 0.83 6.64 0.00; Al 3.32 4.98 0.00; Al 5.81 3.32 0.00; Al 8.30 1.66 0.00; Al -0.83 4.15 0.00; Al 1.66 2.49 0.00; Al 4.15 0.83 0.00; Al 0.00 0.00 0.00"}, "layers": [{"copies": 1, "per_nm²": 0.9, "each_further_copy_eV": {"rev-vdW-DF2": 0.83, "r²SCAN+rVV10": 1.15, "optB88-vdW": 0.73, "RPBE": 1.8, "range": "1.07 eV, 95% of their mean size (0.42 eV without RPBE)", "signs": "agree"}, "in_rev-vdW-DF2": {"copies_by_their_bonds": {"N to 2 Al": 1}, "bonds_to_the_slab_Å": {"N–Al": "2.10"}, "mean_bader_charge_e": -0.92, "work_function_eV": 3.17, "largest_move_of_a_slab_atom_Å": 0.23, "structure_Å": "C 7.71 3.47 2.68; N 7.06 2.49 1.79; C 6.40 1.51 2.68"}}, {"copies": 2, "per_nm²": 1.9, "each_further_copy_eV": {"rev-vdW-DF2": 0.79, "r²SCAN+rVV10": 1.09, "optB88-vdW": 0.66, "RPBE": 1.78, "range": "1.12 eV, 104% of their mean size (0.43 eV without RPBE)", "signs": "agree"}, "mean_of_all_copies_eV": {"rev-vdW-DF2": 0.81, "r²SCAN+rVV10": 1.12, "optB88-vdW": 0.69, "RPBE": 1.79}, "in_rev-vdW-DF2": {"copies_by_their_bonds": {"N to 2 Al": 2}, "bonds_to_the_slab_Å": {"N–Al": "2.10 to 2.11"}, "to_the_nearest_other_copy_Å": "4.61", "mean_bader_charge_e": -0.93, "work_function_eV": 3.01, "largest_move_of_a_slab_atom_Å": 0.26, "structure_Å": "C -3.49 8.11 2.68; N -2.86 9.10 1.80; C -2.19 10.07 2.68; C 6.34 1.55 2.68; N 7.01 2.52 1.80; C 7.64 3.51 2.68"}}, {"copies": 3, "per_nm²": 2.8, "each_further_copy_eV": {"rev-vdW-DF2": 0.74, "r²SCAN+rVV10": 1.03, "optB88-vdW": 0.59, "RPBE": 1.76, "range": "1.17 eV, 114% of their mean size (0.44 eV without RPBE)", "signs": "agree"}, "mean_of_all_copies_eV": {"rev-vdW-DF2": 0.79, "r²SCAN+rVV10": 1.09, "optB88-vdW": 0.66, "RPBE": 1.78}, "in_rev-vdW-DF2": {"copies_by_their_bonds": {"N to 2 Al": 3}, "bonds_to_the_slab_Å": {"N–Al": "2.10"}, "to_the_nearest_other_copy_Å": "4.70", "mean_bader_charge_e": -0.93, "work_function_eV": 2.89, "largest_move_of_a_slab_atom_Å": 0.24, "structure_Å": "C 1.07 4.30 2.68; N 0.41 3.32 1.80; C -0.24 2.34 2.68; C 4.74 -0.98 2.68; N 5.39 0.00 1.80; C 6.05 0.98 2.68; C 6.88 7.62 2.68; N 6.22 6.64 1.80; C 5.57 5.66 2.68"}}, {"copies": 4, "per_nm²": 3.7, "each_further_copy_eV": {"rev-vdW-DF2": 1.17, "r²SCAN+rVV10": 1.45, "optB88-vdW": 1.01, "RPBE": 2.47, "range": "1.46 eV, 96% of their mean size (0.44 eV without RPBE)", "signs": "agree"}, "mean_of_all_copies_eV": {"rev-vdW-DF2": 0.88, "r²SCAN+rVV10": 1.18, "optB88-vdW": 0.75, "RPBE": 1.96}, "in_rev-vdW-DF2": {"copies_by_their_bonds": {"N to 2 Al": 3, "N to 1 Al": 1}, "bonds_to_the_slab_Å": {"N–Al": "1.88 to 2.17"}, "to_the_nearest_other_copy_Å": "3.58 to 3.81", "mean_bader_charge_e": -0.89, "work_function_eV": 3.11, "largest_move_of_a_slab_atom_Å": 0.32, "structure_Å": "C 1.60 4.54 2.67; N 2.55 3.84 1.80; C 3.57 3.24 2.67; C 5.79 8.93 2.94; N 6.47 9.95 2.19; C 7.34 10.71 3.05; C 4.91 -1.09 2.64; N 5.51 -0.07 1.76; C 6.23 0.85 2.65; C 9.13 6.12 2.65; N 8.65 5.05 1.76; C 8.05 4.04 2.64"}}, {"copies": 5, "per_nm²": 4.7, "each_further_copy_eV": {"rev-vdW-DF2": 1.15, "r²SCAN+rVV10": 1.37, "optB88-vdW": 0.96, "RPBE": 2.74, "range": "1.78 eV, 114% of their mean size (0.41 eV without RPBE)", "signs": "agree"}, "mean_of_all_copies_eV": {"rev-vdW-DF2": 0.93, "r²SCAN+rVV10": 1.22, "optB88-vdW": 0.79, "RPBE": 2.11}, "in_rev-vdW-DF2": {"copies_by_their_bonds": {"N to 2 Al": 3, "N to 1 Al": 2}, "bonds_to_the_slab_Å": {"N–Al": "1.87 to 2.13"}, "to_the_nearest_other_copy_Å": "3.42 to 3.53", "mean_bader_charge_e": -0.87, "work_function_eV": 3.29, "largest_move_of_a_slab_atom_Å": 0.36, "structure_Å": "C 0.91 3.49 2.98; N 1.96 2.93 2.17; C 2.82 2.13 2.99; C 5.45 10.31 2.93; N 6.62 9.93 2.18; C 7.39 8.98 2.93; C 4.69 -0.93 2.66; N 5.41 -0.02 1.76; C 6.13 0.91 2.64; C -2.65 3.96 2.66; N -2.10 4.99 1.76; C -1.54 6.02 2.64; C 5.03 5.41 2.65; N 4.09 6.14 1.77; C 3.08 6.73 2.65"}}, {"copies": 6, "per_nm²": 5.6, "each_further_copy_eV": {"rev-vdW-DF2": 2.91, "r²SCAN+rVV10": 2.96, "optB88-vdW": 2.73, "RPBE": 4.78, "range": "2.05 eV, 61% of their mean size (0.23 eV without RPBE)", "signs": "agree"}, "mean_of_all_copies_eV": {"rev-vdW-DF2": 1.26, "r²SCAN+rVV10": 1.51, "optB88-vdW": 1.11, "RPBE": 2.56}, "in_rev-vdW-DF2": {"copies_by_their_bonds": {"N to 1 Al": 6}, "bonds_to_the_slab_Å": {"N–Al": "1.86 to 1.87"}, "to_the_nearest_other_copy_Å": "3.10 to 3.13", "mean_bader_charge_e": -0.8, "work_function_eV": 3.71, "largest_move_of_a_slab_atom_Å": 0.28, "structure_Å": "C 8.37 6.55 3.00; N 7.47 5.81 2.15; C 6.56 5.07 3.00; C 5.06 1.57 3.00; N 4.15 0.83 2.15; C 3.25 0.09 3.00; C 3.27 4.39 3.17; N 3.53 5.27 2.06; C 3.89 6.60 2.46; C 7.73 0.03 2.46; N 8.09 1.36 2.06; C 8.35 2.25 3.18; C -4.19 9.37 3.17; N -3.94 10.25 2.06; C -3.58 11.58 2.46; C 0.26 5.02 2.46; N 0.61 6.35 2.06; C 0.87 7.23 3.17"}}, {"copies": 7, "per_nm²": 6.5, "each_further_copy_eV": {"rev-vdW-DF2": 4.26, "r²SCAN+rVV10": 4.36, "optB88-vdW": 4.24, "RPBE": 6.6, "range": "2.36 eV, 49% of their mean size (0.12 eV without RPBE)", "signs": "agree"}, "mean_of_all_copies_eV": {"rev-vdW-DF2": 1.69, "r²SCAN+rVV10": 1.92, "optB88-vdW": 1.56, "RPBE": 3.13}, "in_rev-vdW-DF2": {"copies_by_their_bonds": {"N to 1 Al": 6, "C to 1 Al; N to 1 Al": 1}, "bonds_to_the_slab_Å": {"C–Al": "2.43", "N–Al": "1.85 to 1.91"}, "to_the_nearest_other_copy_Å": "2.80 to 3.03", "mean_bader_charge_e": -0.81, "work_function_eV": 3.84, "largest_move_of_a_slab_atom_Å": 0.38, "structure_Å": "C -0.12 3.55 2.21; N 1.15 2.88 2.11; C 1.76 2.71 3.43; C 9.05 6.28 2.81; N 7.86 5.69 2.25; C 7.05 5.39 3.42; C 4.73 1.10 3.14; N 3.87 0.69 2.06; C 2.80 -0.16 2.50; C 4.41 3.91 2.35; N 3.86 5.09 1.82; C 4.27 6.33 2.38; C 7.57 0.14 2.44; N 7.87 1.47 2.00; C 7.80 2.49 3.03; C -4.12 8.43 2.88; N -4.37 9.68 2.21; C -4.61 10.59 3.31; C 1.48 5.77 3.13; N 1.22 6.78 2.14; C 1.01 7.99 2.89"}}, {"copies": 8, "per_nm²": 7.4, "each_further_copy_eV": {"rev-vdW-DF2": 7.02, "r²SCAN+rVV10": 7.27, "optB88-vdW": 7.03, "RPBE": 9.22, "range": "2.20 eV, 29% of their mean size (0.25 eV without RPBE)", "signs": "agree"}, "mean_of_all_copies_eV": {"rev-vdW-DF2": 2.36, "r²SCAN+rVV10": 2.59, "optB88-vdW": 2.24, "RPBE": 3.9}, "in_rev-vdW-DF2": {"copies_by_their_bonds": {"N to 1 Al": 6, "C to 1 Al; H to 1 Al (×2); N to 1 Al": 1, "N to 2 Al": 1}, "bonds_to_the_slab_Å": {"C–Al": "2.20", "H–Al": "1.95 to 1.98", "N–Al": "1.89 to 1.99"}, "to_the_nearest_other_copy_Å": "2.67 to 2.85", "mean_bader_charge_e": -0.82, "work_function_eV": 3.69, "largest_move_of_a_slab_atom_Å": 0.5, "structure_Å": "C 4.68 3.59 2.30; N 3.61 4.54 2.15; C 3.27 5.17 3.43; C 0.34 7.26 3.36; N 0.23 6.52 2.12; C 0.00 5.13 2.39; C -2.05 8.61 2.02; N -3.18 9.48 2.08; C -3.61 9.57 3.47; C 8.05 1.31 3.69; N 8.01 2.01 2.40; C 7.96 3.38 2.84; C 8.06 6.18 3.32; N 7.15 6.16 2.19; C 5.87 6.18 2.83; C 5.71 0.49 2.67; N 4.41 0.45 2.08; C 3.54 0.67 3.21; C -0.13 2.28 2.31; N 1.27 2.49 2.22; C 1.72 2.77 3.57; C 2.75 7.73 2.19; N 3.80 8.33 1.40; C 4.85 8.91 2.22"}}], "denser_layers": "The search stopped once further copies bound over 3.5 eV more weakly than a lone one on PET-MAD. Beyond 7 in the cell further copies bind over 3.5 eV more weakly than a lone one in rev-vdW-DF2, so those rows are forced packings. A real layer may saturate well before that.", "doubts": ["Some of these results are doubtful; see the notes after them."], "notes_on_the_results": {"doubts": ["The layer of 8 had the program's warning on its electronic state: density in vacuum."]}, "run_times": ["a search for a fragment's layers with the learned potential PET-MAD (156 atoms): 3,946 s on 16 vCPUs (AMD EPYC).", "anneals by molecular dynamics, and relaxations with a learned potential, and not DFT, 8 runs (93 to 156 atoms): 100 to 116 s each on one shared H100.", "relaxations with a learned potential, and not DFT, 8 runs (93 to 156 atoms): 1 to 2 s each on one shared H100.", "rev-vdW-DF2 relaxation of a slab in our DFT code, 35 runs (84 to 156 atoms): 28 to 235 s each on 16 vCPUs (AMD EPYC, Intel Xeon).", "rev-vdW-DF2 single point on a slab in our DFT code, with a search for lower electronic states, 10 runs (84 to 156 atoms): 19 to 380 s each on 16 vCPUs (AMD EPYC).", "r²SCAN+rVV10 single point on a slab in our DFT code, with a search for lower electronic states, 9 runs (84 to 156 atoms): 89 to 221 s each on 16 vCPUs (AMD EPYC).", "optB88-vdW single point on a slab in our DFT code, with a search for lower electronic states, 9 runs (84 to 156 atoms): 37 to 63 s each on 16 vCPUs (AMD EPYC).", "RPBE single point on a slab in our DFT code, with a search for lower electronic states, 9 runs (84 to 156 atoms): 21 to 52 s each on 16 vCPUs (AMD EPYC)."]}